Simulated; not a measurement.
{"formula": "MgCo2Ga3", "space_group": "Cmcm", "property": "electric field gradients and quadrupole couplings", "method": {"name": "r²SCAN", "program": "dft", "known_error": "In our tests on 74 crystals, none a known magnet or with a U, 83 quadrupole couplings lay typically 10% from the measured ones, but small ones can be far off, and in four salts with nearly degenerate d orbitals Fe's Mössbauer splittings were mostly 1.6 to 3 times too large."}, "notes": ["The gradients are for atoms at rest. Vzz is the tensor's principal value of largest size. A coupling is the size of eQVzz/h, for the isotope's tabulated quadrupole moment Q (Stone, IAEA, INDC(NDS)-0833, 2021). A site's number counts its element's sites in the structure's order.", "The gradients are those of the magnetic state, whose order, uneven filling of the orbitals or slight distortion can give a site a gradient or an asymmetry that the structure's symmetry forbids. Where it makes a site's atoms differ, the largest is given. An NQR line leaves out the hyperfine field of that order, which would split it.", "The remaining notes are on the crystal's structure and ground state.", "r²SCAN puts the magnetic metals Cr, Fe and Co too low in energy beside many of their compounds, so one that has been made can seem unstable, most of all where that element is among its competing phases.", "r²SCAN can give a metal moments that are too large, or that the real one lacks, and can choose the wrong order."], "caution": "Some of these results are doubtful; see the notes after them.", "values": {"sites": {"Mg": {"Vzz_1e21_V_per_m2": 3.15, "asymmetry": 0.72, "isotope": "25Mg", "quadrupole_coupling_size_MHz": 15.1, "highest_NQR_line_MHz": 4.19}, "Co": {"Vzz_1e21_V_per_m2": -2.77, "asymmetry": 0.37, "isotope": "59Co", "quadrupole_coupling_size_MHz": 28.1, "highest_NQR_line_MHz": 5.93}, "Ga1": {"Vzz_1e21_V_per_m2": 16.3, "asymmetry": 0.5, "Vzz_axis": "along b", "isotope": "69Ga", "quadrupole_coupling_size_MHz": 67.3, "highest_NQR_line_MHz": 35.0}, "Ga2": {"Vzz_1e21_V_per_m2": 15.0, "asymmetry": 0.84, "Vzz_axis": "along a", "isotope": "69Ga", "quadrupole_coupling_size_MHz": 61.9, "highest_NQR_line_MHz": 34.4}}}, "structure": {"cell": {"a": 8.635, "b": 8.044, "c": 5.291}, "sites": [["Mg", "4c", 0, 0.0549, 0.25], ["Co", "8e", 0.2668, 0, 0], ["Ga", "4c", 0, 0.4907, 0.25], ["Ga", "8g", 0.2218, 0.7561, 0.25]], "relaxed_in": "r²SCAN", "starting_structure": "a guess, made by putting other elements into another crystal's structure, and relaxing or resizing it with learned potentials"}, "ground_state": {"method": "r²SCAN", "program": "dft", "energy_above_hull_meV_per_atom": 42, "magnetic_order": "antiferromagnetic"}, "notes_on_the_results": {"notes": ["By Löwdin's projections, Ga1's p orbital along the axis of Vzz holds 0.57 electrons, and the two across it 0.83 each on average; Ga2's p orbital along the axis of Vzz holds 0.68 electrons, and the two across it 0.89 each on average. These counts move charge from anions to cations, so they compare only between sites with like neighbours, and to about 0.03 electron. In our tests such counts followed large changes of a gradient, but not always those of about 10%.", "At Mg and Co, a coarser mesh of k-points may change the gradient by up to a quarter, or by 0.04 × 10²¹ V/m² where it is small.", "Where the asymmetry is near 1, Vzz's sign and axis say little."]}, "run_times": {"this_property": ["r²SCAN single point with electric field gradients, 2 runs (12 atoms, spin-polarised): 1.7 min (500 k-points) and 2.5 min (1,024 k-points) on 16 vCPUs (AMD EPYC).", "r²SCAN single point (12 atoms, 500 k-points, spin-polarised): 1.7 min on 16 vCPUs (AMD EPYC).", "Together these used 96 vCPU-minutes."]}}